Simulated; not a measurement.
{"formula": "Cs2Pb(NO3)2Cl2", "space_group": "I4_1/amd", "property": "Seebeck coefficient against doping and temperature", "of": {"carriers": "holes"}, "method": {"name": "Boltzmann equation at a constant relaxation time, on r²SCAN's bands with spin–orbit coupling", "program": "The DFT code and BoltzTraP2 26.3.1", "known_error": "In our only tests with gaps over 1 eV in r²SCAN, on three oxides and TiCoSb, whose gaps reach 2.2 eV, it fell short of all 14 measured coefficients, typically by a third. Our checks add no k-points between the lines that a note describes, so a value can occasionally be off by several times what they show, above all where many bands cross near an edge, as in a supercell."}, "notes": ["Each mass is that of one parabolic band with as many holes and the same conductivity or Seebeck coefficient.", "While one sign of carrier conducts, the coefficient depends on how the relaxation time changes with energy, and not on its length. The second set of values has scattering in proportion to the density of states, which in doped crystals missed measurements by more, nearly always falling short, and sometimes had the wrong sign.", "The highest power factor is sought among the dopings of 10¹⁷ to 10²¹ per cm³ that give the coefficient the carriers' own sign, and leave the Fermi level within 0.5 eV of the gap.", "Doping only moves the Fermi level in the static crystal's bands, which is crude at 10²¹ per cm³. Phonon drag and polarons are left out, and whether the crystal can be so doped or so heated isn't calculated.", "The remaining notes are on the crystal's structure and ground state.", "The gap in r²SCAN is typically 20 to 30% too narrow, by our tests.", "With spin–orbit coupling a gap in r²SCAN is usually too narrow, so it needn't be nearer the real one than the gap without."], "caution": "Some of these results are doubtful; see the notes after them.", "structure": {"origin_choice": 2, "cell": {"a": 5.714, "c": 32.814}, "sites": [["Cs", "8e", 0, 0.25, 0.3019], ["Pb", "4a", 0, 0.75, 0.125], ["N", "8e", 0, 0.25, 0.7778], ["Cl", "8e", 0, 0.25, 0.1153], ["O", "8e", 0, 0.25, 0.0099], ["O", "16h", 0, 0.0598, 0.7974]], "relaxed_in": "r²SCAN", "starting_structure": "a measured one from the Crystallography Open Database"}, "values": {"net_doping_per_cm3": [1e+18, 1e+19, 1e+20, 1e+21], "seebeck_coefficient_microvolt_per_K": {"300 K": [472, 274, 86, null], "600 K": [532, 334, 139, null], "900 K": [568, 370, 174, 29]}, "seebeck_coefficient_with_scattering_by_density_of_states_microvolt_per_K": {"300 K": [467, 268, 79, null], "600 K": [522, 323, 127, null], "900 K": [552, 354, 156, -12]}, "seebeck_coefficient_by_axis_microvolt_per_K": {"a": {"300 K": [472, 274, 86, null], "600 K": [532, 334, 139, null], "900 K": [568, 370, 174, 29]}, "c": {"300 K": [null, null, null, null], "600 K": [null, null, null, null], "900 K": [null, null, null, null]}}, "conductivity_over_relaxation_time_1e18_per_ohm_m_s": {"300 K": [0.071, 0.71, 6.7, null], "600 K": [0.067, 0.67, 6.3, null], "900 K": [0.062, 0.62, 5.9, 34]}, "conductivity_over_relaxation_time_by_axis_1e18_per_ohm_m_s": {"a": {"300 K": [0.11, 1.1, 10, null], "600 K": [0.1, 1.0, 9.5, null], "900 K": [0.093, 0.93, 8.9, 51]}, "c": {"300 K": [null, null, null, null], "600 K": [null, null, null, null], "900 K": [null, null, null, null]}}, "fermi_level_below_the_valence_band_top_eV": {"300 K": [-0.09, -0.03, 0.07, null], "600 K": [-0.22, -0.1, 0.06, null], "900 K": [-0.36, -0.18, 0.03, 0.5]}, "conductivity_mass_in_electron_masses": {"300 K": [0.39, 0.4, 0.42, null], "600 K": [0.42, 0.42, 0.45, null], "900 K": [0.45, 0.45, 0.48, 0.82]}, "seebeck_mass_in_electron_masses": {"300 K": [0.85, 0.83, 0.65, null], "600 K": [0.68, 0.67, 0.59, null], "900 K": [0.59, 0.59, 0.55, 0.33]}, "highest_power_factor_over_relaxation_time_1e10_W_per_m_K2_s": {"300 K": 6.9, "600 K": 13, "900 K": 18}, "doping_at_that_power_factor_per_cm3": {"300 K": 3e+19, "600 K": 7e+19, "900 K": 1e+20}, "seebeck_coefficient_at_that_power_factor_microvolt_per_K": {"300 K": 170, "600 K": 174, "900 K": 174}, "gap_of_these_bands_eV": 2.54}, "ground_state": {"method": "r²SCAN", "program": "dft", "energy_above_hull_meV_per_atom": 0, "magnetic_order": "none"}, "notes_on_the_results": {"notes": ["The bands have a gap of 2.54 eV, against a gap of 3.12 eV without spin–orbit coupling.", "The sums count the calculated bands' states within 1.2 eV of the band edges, with BoltzTraP2's limit on the Fermi function's argument (fd._FD_XMAX) set to 60. For the second set, our script finds the mean squared velocity at each energy in bins of 0.005 meV, on up to eight randomly shifted k-meshes.", "BoltzTraP2 interpolated the bands from 219 k-points that symmetry leaves distinct, and misses further points near the edges by about 1 meV. The crystal's lattice planes lie up to 16.4 Å apart, so each k-point near a band edge was put on a line of 16 across the zone, at right angles to those planes. As a check, the sums were repeated with lines of half as many, and with a Fourier series that is smoother from one line to the next, each time with other random shifts. That changes the given tables of Seebeck coefficients and conductivities by 5% or less, with a coefficient's size taken as at least 86 μV/K and at most 500. Any that it changes by over 5%, or doesn't give, is null, as is an axis's coefficient wherever its conductivity is. So is any mass or power factor that rests on one, or itself changes by over 10%, or whose best doping isn't settled.", "A Seebeck coefficient is also null where the Fermi level would lie over 0.5 eV beyond the gap, which wasn't calculated.", "The values without an axis are for grains of all orientations side by side. It can conduct under 5% as well along c as it does at best, so the coefficient there is of little use."]}, "run_times": {"this_property": ["r²SCAN+SOC single point with band energies, 4 runs (26 atoms, 25 k-points): from 15 s (bands at 18 k-points) to 30 s (bands at 37 k-points) on 16 vCPUs, summing to 86 s.", "r²SCAN+SOC single point with band energies (26 atoms, 25 k-points, bands at 146 k-points): 2.1 min on 16 vCPUs (Intel Xeon).", "BoltzTraP2, band interpolation and Boltzmann transport, 3 runs (26 atoms, 12 bands): from 20 s to 22 s (both of those: 219 irreducible k-points) on 4 vCPUs (AMD EPYC), summing to 63 s.", "Together these used 60 vCPU-minutes."]}}